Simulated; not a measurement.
{"formula": "K2Li(NH2)3", "space_group": "P4_2/m", "property": "Seebeck coefficient against doping and temperature", "of": {"carriers": "electrons"}, "method": {"name": "Boltzmann equation at a constant relaxation time, on HSE06's bands with spin–orbit coupling, as our own script fitted them to its levels and r²SCAN's", "program": "The DFT code and BoltzTraP2 26.3.1", "known_error": "In our only tests with gaps over 1 eV in r²SCAN, on three oxides and TiCoSb, whose gaps reach 2.2 eV, it fell short of all 14 measured coefficients, typically by a third. Our checks add no k-points between the lines that a note describes, so a value can occasionally be off by several times what they show, above all where many bands cross near an edge, as in a supercell."}, "notes": ["Each mass is that of one parabolic band with as many electrons and the same conductivity or Seebeck coefficient.", "The values without an axis are for grains of all orientations side by side.", "While one sign of carrier conducts, the coefficient depends on how the relaxation time changes with energy, and not on its length. The second set of values has scattering in proportion to the density of states, which in doped crystals missed measurements by more, nearly always falling short, and sometimes had the wrong sign.", "The highest power factor is sought among the dopings of 10¹⁷ to 10²¹ per cm³ that give the coefficient the carriers' own sign, and leave the Fermi level within 0.5 eV of the gap.", "Doping only moves the Fermi level in the static crystal's bands, which is crude at 10²¹ per cm³. Phonon drag and polarons are left out, and whether the crystal can be so doped or so heated isn't calculated.", "The remaining notes are on the crystal's structure and ground state.", "The gap in r²SCAN is typically 20 to 30% too narrow, by our tests."], "caution": "Some of these results are doubtful; see the notes after them.", "values": {"net_doping_per_cm3": [1e+18, 1e+19, 1e+20, 1e+21], "seebeck_coefficient_microvolt_per_K": {"300 K": [-410, -219, -72, null], "600 K": [-501, -305, -130, null], "900 K": [-554, -358, -173, null]}, "seebeck_coefficient_with_scattering_by_density_of_states_microvolt_per_K": {"300 K": [-365, -177, -46, null], "600 K": [-452, -258, -90, null], "900 K": [-503, -307, -126, null]}, "seebeck_coefficient_by_axis_microvolt_per_K": {"a": {"300 K": [-410, -218, -72, null], "600 K": [-500, -304, -129, null], "900 K": [-554, -357, -172, null]}, "c": {"300 K": [-410, -219, -73, null], "600 K": [-502, -306, -131, null], "900 K": [-556, -359, -175, null]}}, "conductivity_over_relaxation_time_1e18_per_ohm_m_s": {"300 K": [0.053, 0.52, 5.0, null], "600 K": [0.051, 0.51, 4.9, null], "900 K": [0.049, 0.49, 4.7, null]}, "conductivity_over_relaxation_time_by_axis_1e18_per_ohm_m_s": {"a": {"300 K": [0.054, 0.53, 5.1, null], "600 K": [0.052, 0.52, 4.9, null], "900 K": [0.05, 0.49, 4.8, null]}, "c": {"300 K": [0.051, 0.5, 4.8, null], "600 K": [0.049, 0.49, 4.7, null], "900 K": [0.047, 0.47, 4.6, null]}}, "fermi_level_above_the_conduction_band_bottom_eV": {"300 K": [-0.06, 0.01, 0.14, null], "600 K": [-0.17, -0.05, 0.12, null], "900 K": [-0.31, -0.12, 0.1, null]}, "conductivity_mass_in_electron_masses": {"300 K": [0.53, 0.54, 0.57, null], "600 K": [0.55, 0.56, 0.58, null], "900 K": [0.58, 0.58, 0.6, null]}, "seebeck_mass_in_electron_masses": {"300 K": [0.52, 0.52, 0.53, null], "600 K": [0.53, 0.53, 0.54, null], "900 K": [0.54, 0.54, 0.54, null]}, "highest_power_factor_over_relaxation_time_1e10_W_per_m_K2_s": {"300 K": 3.0, "600 K": 8.2, "900 K": 15}, "doping_at_that_power_factor_per_cm3": {"300 K": 3e+19, "600 K": 9e+19, "900 K": 2e+20}, "seebeck_coefficient_at_that_power_factor_microvolt_per_K": {"300 K": -135, "600 K": -135, "900 K": -138}, "gap_of_these_bands_eV": 3.62}, "structure": {"cell": {"a": 6.843, "c": 11.667}, "sites": [["K", "2a", 0, 0, 0], ["K", "2f", 0.5, 0.5, 0.25], ["K", "4i", 0, 0.5, 0.1531], ["Li", "4j", 0.3613, 0.3503, 0], ["N", "4j", 0.2979, 0.6457, 0], ["N", "8k", 0.1968, 0.7157, 0.3511], ["H", "8k", 0.0648, 0.6563, 0.3731], ["H", "8k", 0.1585, 0.8181, 0.2913], ["H", "8k", 0.2635, 0.3231, 0.4319]], "relaxed_in": "r²SCAN", "starting_structure": "a measured one from the Crystallography Open Database"}, "ground_state": {"method": "r²SCAN", "program": "dft", "energy_above_hull_meV_per_atom": 2, "magnetic_order": "none"}, "notes_on_the_results": {"notes": ["The bands are r²SCAN's, corrected by a fit to HSE06's own levels at 34 k-points. Near the edges the fit misses a point that is left out of it by about 1 meV, on average.", "The bands have a gap of 3.62 eV, against a gap of 2.70 eV in r²SCAN with spin–orbit coupling.", "Within 0.3 eV of their bottom, the conduction bands have minima at Γ (one valley).", "The sums count the calculated bands' states within 1.2 eV of the band edges, with BoltzTraP2's limit on the Fermi function's argument (fd._FD_XMAX) set to 60. For the second set, our script finds the mean squared velocity at each energy in bins of 0.005 meV, on up to eight randomly shifted k-meshes.", "BoltzTraP2 interpolated the bands from 297 k-points that symmetry leaves distinct, and misses further points near the edges by about 1 meV. The crystal's lattice planes lie up to 11.7 Å apart, so each k-point near a band edge was put on a line of 16 across the zone, at right angles to those planes. As a check, the sums were repeated with lines of half as many, and with a Fourier series that is smoother from one line to the next, each time with other random shifts. That changes the given tables of Seebeck coefficients and conductivities by 2% or less, with a coefficient's size taken as at least 86 μV/K and at most 500.", "A null Seebeck coefficient at one doping is where the Fermi level would lie over 0.5 eV beyond the gap, which wasn't calculated."]}, "run_times": {"this_property": ["r²SCAN+SOC single point with band energies, 4 runs (48 atoms, 16 k-points): from 8 s (bands at 4 k-points) to 72 s (bands at 21 k-points) on 16 vCPUs, summing to 2.9 min.", "Gaussian-process model of a hybrid's correction to the bands, 3 runs: 1 to 2 s each on 4 vCPUs (AMD EPYC), summing to 5 s.", "HSE06+SOC single point with band energies, 3 runs (48 atoms, 8 k-points, light settings): from 2.4 min to 4.6 min (both of those: bands at 9 k-points) on 32 vCPUs (Intel Xeon), summing to 10 min.", "r²SCAN+SOC single point with band energies, 3 runs (48 atoms, 16 k-points, bands at 80 k-points): 77 to 84 s each on 16 vCPUs (Intel Xeon), summing to 4.0 min.", "BoltzTraP2, band interpolation and Boltzmann transport, 3 runs (48 atoms, 14 bands): from 14 s (159 irreducible k-points) to 19 s (297 irreducible k-points) on 4 vCPUs (AMD EPYC), summing to 48 s.", "BoltzTraP2, band interpolation and search for valleys (48 atoms, 14 bands, 63 irreducible k-points): 2 s on 4 vCPUs (AMD EPYC).", "Together these used 7.3 vCPU-hours."]}}